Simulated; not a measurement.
{"formula": "Gd3ONTe2", "space_group": "Pnma", "property": "relaxed structure and formation energy", "method": {"name": "r²SCAN", "program": "dft", "known_error": "On compounds other than oxides and halides in our tests, it missed measured formation enthalpies by 0.06 eV per atom and volumes by 1.6% on average. Its competing phases and elements may have used any of our builds. Put on one zero, their energies agreed within 0.13 meV per atom in nine of ten, but about one magnetic run in fifty ended in another state."}, "notes": ["A learned potential took the relaxation's first steps, and DFT finished it. No distortion of lower symmetry was looked for, except any that an order of spins or orbitals brings, so the crystal may be unstable against one.", "The values with spin–orbit coupling rest on a further run, with no atom moved and the spins started along c. All the others leave it out.", "The hull is built from a list of measured and predicted phases of these elements, in the same method. Most of those were relaxed by a learned potential and then loosely by DFT, which in a few left the potential's cell as it was.", "A label such as Gd1 counts that element's sites, in the structure's order.", "Our list of phases has no other structure of this formula, so none was compared.", "The gap in r²SCAN is typically 20 to 30% too narrow, by our tests.", "r²SCAN can choose the wrong magnetic order, or give one to a crystal that really has none."], "values": {"formation_energy_eV_per_atom": -2.284, "energy_above_hull_meV_per_atom": 0, "cohesive_energy_eV_per_atom": 5.75, "band_gap_eV": 1.32, "gap_is_direct": true, "least_direct_gap_eV": 1.32, "density_g_per_cm3": 7.47, "volume_Å3_per_atom": 24.04, "magnetic_order": "antiferromagnetic", "kind_of_order_is_decided_in_this_method": true, "net_moment_μB_per_formula_unit": 0.0, "formation_energy_with_spin_orbit_eV_per_atom": -2.28, "band_gap_with_spin_orbit_eV": 1.25, "dimensions_of_bonding": 3, "is_polar": false, "nearest_neighbours_Å": {"Gd–N": 2.15, "Gd–O": 2.23, "Gd–Te": 3.09}, "neighbours": {"Gd1": "3 O (1 at 2.30 and 2 at 2.31 Å), 1 N at 2.33 Å and 4 Te (2 at 3.49 and 2 at 3.50 Å) [GdO₃NTe₄ square antiprism; 1 more Te at 4.11 Å]", "Gd2": "1 O at 2.23 Å, 2 N at 2.33 Å, 4 Te (1 at 3.29, 2 at 3.42 and 1 at 3.60 Å) and 2 Gd at 3.52 Å [1 more Te at 4.22 Å]", "Gd3": "1 N at 2.15 Å and 5 Te (2 at 3.09, 2 at 3.12 and 1 at 3.31 Å) [GdNTe₅ octahedron, uneven bonds, angles 82 to 97°]", "O": "4 Gd (1 at 2.23, 1 at 2.30 and 2 at 2.31 Å)", "N": "4 Gd (1 at 2.15 and 3 at 2.33 Å)", "Te1": "7 Gd at 3.09 to 3.60 Å", "Te2": "6 Gd at 3.12 to 3.50 Å"}, "lowest_mixture_of_other_formulas": [{"formula": "Gd4N2Te3", "space_group": "Pnna", "share_of_atoms": 0.643, "formation_energy_eV_per_atom": -1.767, "structure_is_by_analogy": true}, {"formula": "Gd2O2Te", "space_group": "I4/mmm", "share_of_atoms": 0.357, "formation_energy_eV_per_atom": -3.189, "structure_is_from": "the Materials Project"}], "energy_above_that_mixture_meV_per_atom": -9}, "structure": {"cell": {"a": 13.458, "b": 4.096, "c": 12.21}, "sites": [["Gd", "4c", 0.0223, 0.25, 0.1208], ["Gd", "4c", 0.189, 0.25, 0.8526], ["Gd", "4c", 0.3949, 0.25, 0.1154], ["O", "4c", 0.0404, 0.25, 0.9333], ["N", "4c", 0.3697, 0.25, 0.2894], ["Te", "4c", 0.2722, 0.25, 0.5726], ["Te", "4c", 0.4337, 0.25, 0.848]], "relaxed_in": "r²SCAN", "before_relaxation": {"source": "a calculated one from the Materials Project", "space_group": "Pnma", "cell": {"a": 13.554, "b": 4.117, "c": 12.207}, "sites": [["Gd", "4c", 0.0216, 0.25, 0.1213], ["Gd", "4c", 0.1887, 0.25, 0.8511], ["Gd", "4c", 0.395, 0.25, 0.1139], ["O", "4c", 0.0405, 0.25, 0.933], ["N", "4c", 0.3697, 0.25, 0.2889], ["Te", "4c", 0.272, 0.25, 0.572], ["Te", "4c", 0.4341, 0.25, 0.8477]]}}, "notes_on_the_results": {"notes": ["Through its 3 O, 1 N and 4 Te, Gd1 shares faces with 4 Gd, edges with 7 Gd, and corners with 8 Gd. Through its 1 O, 2 N and 4 Te, Gd2 shares faces with 2 Gd, edges with 8 Gd, and corners with 10 Gd. Through its 1 N and 5 Te, Gd3 shares faces with 2 Gd, edges with 7 Gd, and corners with 10 Gd (Gd–Te–Gd 112 to 160°).", "The formation energy is relative to ferromagnetic hcp Gd, O₂ molecules, N₂ molecules and trigonal Te.", "The relaxed crystal is itself among the listed phases, one from the Materials Project, and the Materials Project or the COD lists a sample in its space group.", "The band gap is direct, at the zone-boundary point k = (0, 0, 0.5). The conduction bands are as low at Γ, to within 0.01 eV. Here k is in the reciprocal axes of the conventional cell."]}, "run_times": {"relaxation_and_ground_state": ["The learned potential PET-OMat, first guess at the structure, which DFT may not use (28 atoms): 7 s on 4 vCPUs (AMD EPYC).", "r²SCAN single point, 47 runs (28 atoms, spin-polarised): from 37 s to 75 s (both of those: 12 k-points, light settings) on 4 vCPUs (AMD EPYC), summing to 46 min.", "r²SCAN single point, 19 runs (spin-polarised): from 20 s (56 atoms, 8 k-points, light settings) to 75 s (28 atoms, 81 k-points) on 16 vCPUs (AMD EPYC), summing to 9.5 min.", "r²SCAN relaxation (28 atoms, 20 k-points, spin-polarised, 6 steps): 40 s on 16 vCPUs (AMD EPYC).", "r²SCAN single point with band energies, 3 runs (28 atoms, spin-polarised): from 39 s (12 k-points, bands at 13 k-points) to 2.9 min (81 k-points, bands at 61 k-points) on 16 vCPUs (AMD EPYC), summing to 5.6 min.", "r²SCAN+SOC single point with band energies (28 atoms, 12 k-points, bands at 13 k-points): 2.2 min on 16 vCPUs (AMD EPYC).", "Together these used 7.9 vCPU-hours."]}}